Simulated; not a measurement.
{"property": "core-level binding energies and their shifts (XPS)", "surface": "bare rutile TiO₂(110)", "species": "What this step leaves on the surface.", "step": "Dissociative adsorption, on bare rutile TiO₂(110): N₂H₄ dissociates at a bond to H", "equation": "N₂H₄ → NHNH₂* + H*", "notation": "A star marks what is bound to the surface.", "molecules": ["N₂H₄, hydrazine"], "structure_from": "r²SCAN+rVV10 in our DFT code relaxed it, after a search with a learned potential. In that functional the step's energy is -1.49 eV, where a negative one is downhill. That doesn't show that the step occurs, and the product may have lower forms.", "series": ["Core levels after a step on several surfaces: N₂H₄ dissociates at a bond to H, changing the surface", "Core levels after a step on bare rutile TiO₂(110): HY dissociates at a bond to H, changing the molecule HY"], "slab": "The slab was cut from the bulk crystal, with 3 trilayers, of which the lowest is held. Its back has split water, which stands in for the crystal below. Here its cell has 78 O, 36 Ti, 16 H and 2 N in all, on 1.15 nm², which makes 0.87 of the added species per nm². Binding on this face swings with the number of layers. On the bare slab, split water is bound about 0.1 eV (8%) more strongly than the mean for six and seven layers, and NH₃ within 2% of it. The slab's highest filled level lies in its lower half, about 0.3 eV inside the upper half's gap.", "definition": "A binding energy is the energy that takes one electron out of that atom's core shell, with the other electrons relaxed and the nuclei held, as in the main line of an X-ray photoelectron spectrum (XPS). It counts from the clean face's vacuum level, with the substrate's own lines held where they are on the clean face, as spectra are aligned in practice. A measured spectrum counts from the sample's Fermi level, and so lies several eV lower, so it's the distances between the lines here, the substrate's included, that compare with one. A shift is this line less the other, so that a positive one is a higher binding energy. Its initial-state part is the change in the depth of the shell's Kohn–Sham level without a hole, and its final-state part is the rest, which is negative where the hole is better screened. Satellites, multiplets and vibrations are left out.", "method": "Plane-wave PAW DFT in VASP 6.6.1, in r²SCAN, HSE06 and PBEsol, all on that one structure, with a cutoff of 450 eV, real-space projectors, Gaussian smearing of 0.05 eV, a shifted 2×2 mesh, and the Coulomb kernel cut off across the vacuum. The PAW files are O, Ti_sv, H and N_GW. Each energy is the difference of two self-consistent total energies, with and without the hole (ΔSCF). The hole is spherical and has no spin, and the rest of the core is frozen. The runs have no spin. The electron leaves the slab. Our own classical correction turns the thin slab, with a hole in every cell, into a thick solid with one hole. It treats the hole as a charge in a layered dielectric (after Komsa and Pasquarello, Phys. Rev. Lett. 110, 095505, 2013), whose permittivity is the slab's own answer to a field in r²SCAN. With a hole the bands' fillings are held, with few or no empty bands, so VASP's warnings of too few bands and of their order are expected. The energy is minimised until a step gains under 3 meV, or for at most 16 steps (twice, if those still gain over 30), in PBEsol from the ground state's orbitals, and then in each other functional from the last one's. That aims at the state which grows out of the ground state, though where the hole pulls an empty level down, electrons can drift into it. HSE06 took one point of that mesh, plus r²SCAN's change from there to the whole mesh. Charges are Bader's, from critic2, and count the hole's own. They're only a rough guide to a shift, since a hole makes its atom's basin swell, and the border between two atoms of one element moves easily. So a species' gain of Bader electrons overstates what the hole draws from the slab, most of all where its atom is bonded to the surface. A bond here is a distance within about 0.4 Å of the sum of two covalent radii.", "scale": "The calculation gives only differences, so each functional is made to match one measured line of each element, which no shift depends on: N 1s at 405.52 eV in NH3 gas (as given by Jana and Herbert, 2023); Ti 2p3/2 at 453.8 eV from the Fermi level in titanium (as given by the X-Ray Data Booklet), with HSE06 made to match r²SCAN on TiCl4 gas instead; O 1s at 539.9 eV in H2O gas (as given by Ozaki et al., 2016). ", "known_errors": "Our lab check was on OH, water and small molecules on oxides, half of them on TiO₂. r²SCAN missed 14 measured shifts between two lines of one element in one sample by 0.30 eV on average, or 11% of their mean size (HSE06 by 0.31 eV and PBEsol by 0.29 eV), and by 1.1 at most, and had the right sign in 14 of the 14 of 0.2 eV or more. It missed 4 distances between lines of unlike elements by 0.34 eV on average, or 0.16% (HSE06 by 0.26 eV and PBEsol by 0.53 eV), and by 0.5 at most. That met our own marks. A transition metal's own line in a compound is less sure: r²SCAN missed 6 measured shifts of Ti, Cr, Fe and Co between gases by 0.45 eV on average, or 18% (HSE06 by 0.30 eV). The scale of Ti is set in a metallic crystal, and carries over to other materials less well. On such scales r²SCAN's binding energies of gases were off from measurements by -0.1 to +0.1 eV for Sn, -1.2 to -0.3 eV for Ti, -1.1 to -0.3 eV for Cr, +0.3 to +0.4 eV for Fe and +0.2 to +0.9 eV for Co (at most 0.3%), and no other element was tested. A distance between such a line and another element's has that error too, and shifts between like compounds should be surer. On the molecules by which we chose the PAW files, r²SCAN's shifts differed on average from those of all-electron PySCF, whose whole core relaxes, by 0.04 eV for N (1%; 8 molecules; 0.02 eV in the final-state part alone), 0.09 eV for Ti (3%; 3 molecules; 0.10 eV in the final-state part alone) and 0.03 eV for O (2%; 8 molecules; 0.05 eV in the final-state part alone). In tests on a few insulators and semiconductors, a line moved by 0.03 eV on average and 0.16 at most with the holes twice as far apart, at the same coverage (21 holes, in PBEsol); by 0.03 eV on average and 0.10 at most with a thicker slab (9 holes, in PBEsol); by 0.01 eV on average and 0.08 at most with a finer k-mesh (15 holes, in PBEsol); by 0.03 eV on average and 0.13 at most with a cutoff of 600 eV and exact projectors (9 holes, in r²SCAN). Between our thin slabs of one compound, the distance of the substrate's own lines from each other varies by up to about 0.4 eV (0.7 in SrTiO₃). No shift of a surface species from a free molecule was checked against measurements, and such a one also has the error of the face's vacuum level. The lines are for this coverage, and include the field of the species in the other cells. In three PBEsol tests outside metals, a quarter of the coverage moved a line by 0.14 to 0.37 eV, or 14 to 27% of the species' change to the vacuum level. A line also depends on its structure: bonds 0.02 Å shorter moved one molecule's Hf 4f by 0.22 eV.", "substrate": {"about": "Its own lines are of a hole on one atom near the clean slab's middle, which is only 4 Å under its outermost atoms, moved by their initial-state shifts to the mean of that element's atoms there.", "binding_energy_eV": {"Ti 2p3/2": {"r²SCAN": 463.75, "HSE06": 464.07, "PBEsol": 463.3}, "O 1s": {"r²SCAN": 536.06, "HSE06": 536.14, "PBEsol": 536.12}}, "standard_deviation_of_those_atoms'_levels_in_r²SCAN_eV": {"Ti": 0.2, "O": 0.26}, "electronic_permittivity_in_the_slab's_middle_in_r²SCAN": 6.2, "change_of_the_vacuum_level_from_the_clean_face's_in_r²SCAN_eV": -0.98}, "lines": [{"line": "N 1s", "atom": "N1", "which_is": "N in H3N2, bonded to H and N, and to Ti of the surface", "atoms_like_it_with_itself": 1, "bond_lengths_ang": {"H": [1.02], "N": [1.45], "surface Ti": [2.0]}, "hydrogen_bonds": ["accepted from O, 2.27 Å from the H"], "height_over_the_clean_face's_outermost_heavy_atom_ang": 0.7, "binding_energy_eV": {"r²SCAN": 404.3, "HSE06": 404.39, "PBEsol": 404.36}, "shifts": [{"from": "free N2H4's N bonded to 2 H and N", "eV": {"r²SCAN": -1.66, "HSE06": -1.61, "PBEsol": -1.64}, "initial-state_part_in_r²SCAN_eV": 1.48, "final-state_part_in_r²SCAN_eV": -3.14}], "in_r²SCAN": {"bader_charge_without_and_with_the_hole_e": [-0.85, -0.86], "species'_gain_of_bader_electrons_with_the_hole": 0.43, "correction_for_the_hole's_images_already_included_eV": 2.69}}, {"line": "N 1s", "atom": "N2", "which_is": "N in H3N2, bonded to 2 H and N, and to Ti of the surface", "atoms_like_it_with_itself": 1, "bond_lengths_ang": {"H": [1.02, 1.02], "N": [1.45], "surface Ti": [2.29]}, "height_over_the_clean_face's_outermost_heavy_atom_ang": 0.8, "binding_energy_eV": {"r²SCAN": 406.4, "HSE06": 406.49, "PBEsol": 406.38}, "shifts": [{"from": "free N2H4's N bonded to 2 H and N", "eV": {"r²SCAN": 0.44, "HSE06": 0.5, "PBEsol": 0.37}, "initial-state_part_in_r²SCAN_eV": 2.9, "final-state_part_in_r²SCAN_eV": -2.46}], "in_r²SCAN": {"bader_charge_without_and_with_the_hole_e": [-0.88, -1.01], "species'_gain_of_bader_electrons_with_the_hole": 0.34, "correction_for_the_hole's_images_already_included_eV": 2.75}}, {"line": "Ti 2p3/2", "atom": "Ti3", "which_is": "surface Ti bonded to 5 O, and to N of the species", "atoms_like_it_with_itself": 2, "bond_lengths_ang": {"O": [1.93, 1.94, 1.98, 2.01, 2.06], "species N": [2.0]}, "height_over_the_clean_face's_outermost_heavy_atom_ang": -1.2, "binding_energy_eV": {"r²SCAN": 463.61, "HSE06": 463.86, "PBEsol": 463.2}, "shifts": [{"from": "the substrate's own line", "eV": {"r²SCAN": -0.13, "HSE06": -0.21, "PBEsol": -0.1}, "initial-state_part_in_r²SCAN_eV": -0.15, "final-state_part_in_r²SCAN_eV": 0.02}], "in_r²SCAN": {"bader_charge_without_and_with_the_hole_e": [2.29, 2.06], "range_of_the_like_atoms'_initial-state_shifts_from_this_one_eV": [0.0, 0.13], "correction_for_the_hole's_images_already_included_eV": 2.52}}, {"line": "O 1s", "atom": "O4", "which_is": "surface O bonded to H and 2 Ti", "atoms_like_it_with_itself": 1, "bond_lengths_ang": {"H": [0.97], "Ti": [2.01, 2.02]}, "hydrogen_bonds": ["donated to N, 2.27 Å from the H"], "height_over_the_clean_face's_outermost_heavy_atom_ang": 0.0, "binding_energy_eV": {"r²SCAN": 537.1, "HSE06": 537.19, "PBEsol": 537.05}, "shifts": [{"from": "the substrate's own line", "eV": {"r²SCAN": 1.04, "HSE06": 1.04, "PBEsol": 0.94}, "initial-state_part_in_r²SCAN_eV": -0.07, "final-state_part_in_r²SCAN_eV": 1.11}], "in_r²SCAN": {"bader_charge_without_and_with_the_hole_e": [-1.27, -0.81], "correction_for_the_hole's_images_already_included_eV": 2.59}}], "agreement_of_the_functionals": {"shifts_whose_sign_they_agree_on": 3, "shifts_whose_sign_they_disagree_on": 0, "other_shifts_within_0.1_eV_of_zero_in_one_or_more": 1, "their_mean_span": "0.10 eV, or 12% of the shifts' mean size"}, "clean_face's_top_atoms'_binding_energies_in_r²SCAN_eV": ["O bonded to 2 Ti, 0.0 Å deep: 535.33", "Ti bonded to 6 O, 1.1 Å deep: 463.20", "O bonded to 3 Ti, 1.1 Å deep: 536.12", "Ti bonded to 5 O, 1.4 Å deep: 463.79", "O bonded to 3 Ti, 2.6 Å deep: 535.43"], "structure": {"about": "In Å, with z along the outward normal. The atoms with lines are numbered, and the rest of the species and the slab's nearest atoms follow.", "cell_ang": [[10.972, 0.0, 0.0], [3.312, 10.46, 0.0], [0.0, 0.0, 22.0]], "atoms": ["N1 0.00 0.00 0.00", "N2 1.08 0.96 0.09", "Ti3 -0.61 -0.31 -1.88", "O4 1.25 -2.79 -0.67", "H -0.68 0.20 0.73", "H 1.82 0.58 0.69", "H 0.74 1.83 0.49", "H 0.83 -2.12 -0.11", "O -2.54 -0.19 -1.79", "O -1.10 -2.19 -1.84", "O 1.35 -0.44 -2.12", "Ti 0.03 -3.85 -1.87", "O -0.16 1.63 -2.07", "Ti 2.59 -1.96 -1.94", "O -0.64 -0.28 -3.94", "Ti 1.73 1.44 -2.05", "O 1.33 -2.97 -3.26", "O -0.14 4.01 -0.70", "O 3.67 -3.65 -1.81", "O 1.31 -5.38 -1.78", "O 3.62 -1.11 -0.74", "Ti -3.01 -2.02 -2.15", "O -1.09 -4.64 -0.71", "O -2.48 2.30 -0.71", "O 2.24 3.33 -1.81", "O 3.70 1.36 -1.83", "Ti -1.34 3.18 -1.83", "O -2.58 2.35 -3.25", "Ti -3.72 1.49 -1.77"]}, "run_times": ["the ground state of a slab in VASP, in PBEsol and then r²SCAN, with its answer to a field (132 atoms): 1,313 s on 16 vCPUs (AMD EPYC).", "the ground state of a slab in VASP, in PBEsol and then r²SCAN and then HSE06 (132 atoms): 3,537 s on 16 vCPUs (AMD EPYC).", "a core hole of a slab in VASP, in PBEsol and then r²SCAN, 4 runs (132 atoms): 712 to 855 s each on 16 vCPUs (AMD EPYC, Intel Xeon).", "a core hole of a slab in VASP, in PBEsol and then r²SCAN and then HSE06, 4 runs (132 atoms): 2,165 to 3,351 s each on 16 vCPUs (AMD EPYC, Intel Xeon)."]}